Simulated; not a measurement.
{"formula": "Y2NiPtBi2", "space_group": "Pm", "property": "electric field gradients and quadrupole couplings", "method": {"name": "r²SCAN", "program": "our DFT code", "known_error": "These runs use's own PAW data, which differ from the ground state's."}, "notes": ["Spin–orbit coupling is left out, which can move the gradients at and beside Pt and Bi. In our tests it moved some heavy elements' by next to nothing, and Bi's in Bi₂Se₃ by over half."], "caution": "Some of these results are doubtful; see the notes after them.", "structure": {"cell": {"a": 8.076, "b": 4.655, "c": 15.436, "beta": 99.9}, "sites": [["Y", "1a", 0, 0, 0], ["Y", "1a", 0.2462, 0, 0.752], ["Y", "1a", 0.4948, 0, 0.5022], ["Y", "1a", 0.7468, 0, 0.2447], ["Y", "1b", -0.0003, 0.5, 0.5021], ["Y", "1b", 0.2447, 0.5, 0.245], ["Y", "1b", 0.4979, 0.5, 0.0013], ["Y", "1b", 0.7519, 0.5, 0.7528], ["Ni", "1a", 0.1842, 0, 0.5645], ["Ni", "1a", 0.686, 0, 0.06], ["Ni", "1a", 0.9367, 0, 0.8147], ["Ni", "1b", 0.1844, 0.5, 0.0601], ["Pt", "1a", 0.434, 0, 0.3111], ["Pt", "1b", 0.4364, 0.5, 0.814], ["Pt", "1b", 0.6854, 0.5, 0.5642], ["Pt", "1b", 0.9346, 0.5, 0.3112], ["Bi", "1a", 0.1234, 0, 0.3796], ["Bi", "1a", 0.3707, 0, 0.1186], ["Bi", "1a", 0.6337, 0, 0.8788], ["Bi", "1a", 0.8828, 0, 0.6302], ["Bi", "1b", 0.1162, 0.5, 0.8775], ["Bi", "1b", 0.3632, 0.5, 0.6239], ["Bi", "1b", 0.6221, 0.5, 0.3745], ["Bi", "1b", 0.8713, 0.5, 0.1184]], "relaxed_in": "r²SCAN", "starting_structure": "a calculated one from the Open Quantum Materials Database"}, "values": {"sites": {"Y1": {"Vzz_1e21_V_per_m2": 0.36, "asymmetry": 0.05}, "Y2": {"Vzz_1e21_V_per_m2": 2.45, "asymmetry": 0.77}, "Y3": {"Vzz_1e21_V_per_m2": 1.87, "asymmetry": 0.46}, "Y4": {"Vzz_1e21_V_per_m2": 1.55, "asymmetry": 0.29}, "Y5": {"Vzz_1e21_V_per_m2": 2.14, "asymmetry": 0.81}, "Y6": {"Vzz_1e21_V_per_m2": 1.6, "asymmetry": 0.27}, "Y7": {"Vzz_1e21_V_per_m2": -1.92, "asymmetry": 0.03}, "Y8": {"Vzz_1e21_V_per_m2": -2.19, "asymmetry": 0.87}, "Ni1": {"Vzz_1e21_V_per_m2": -0.2, "asymmetry": 0.13, "isotope": "61Ni", "quadrupole_coupling_size_MHz": 0.789, "highest_NQR_line_MHz": 0.396}, "Ni2": {"Vzz_1e21_V_per_m2": -0.69, "asymmetry": 0.05, "isotope": "61Ni", "quadrupole_coupling_size_MHz": 2.71, "highest_NQR_line_MHz": 1.36}, "Ni3": {"Vzz_1e21_V_per_m2": 0.27, "asymmetry": 0.31, "isotope": "61Ni", "quadrupole_coupling_size_MHz": 1.04, "highest_NQR_line_MHz": 0.528}, "Ni4": {"Vzz_1e21_V_per_m2": -0.64, "asymmetry": 0.03, "isotope": "61Ni", "quadrupole_coupling_size_MHz": 2.52, "highest_NQR_line_MHz": 1.26}, "Pt1": {"Vzz_1e21_V_per_m2": 3.9, "asymmetry": 0.42}, "Pt2": {"Vzz_1e21_V_per_m2": 1.02, "asymmetry": 0.71}, "Pt3": {"Vzz_1e21_V_per_m2": -0.72, "asymmetry": 0.79}, "Pt4": {"Vzz_1e21_V_per_m2": 2.99, "asymmetry": 0.46}, "Bi1": {"Vzz_1e21_V_per_m2": -5.54, "asymmetry": 0.04, "Vzz_axis": "towards a neighbouring Ni", "isotope": "209Bi", "quadrupole_coupling_size_MHz": 56.5, "highest_NQR_line_MHz": 9.42}, "Bi2": {"Vzz_1e21_V_per_m2": 7.02, "asymmetry": 0.18, "Vzz_axis": "towards a neighbouring Pt", "isotope": "209Bi", "quadrupole_coupling_size_MHz": 71.6, "highest_NQR_line_MHz": 11.9}, "Bi3": {"Vzz_1e21_V_per_m2": -11.2, "asymmetry": 0.72, "Vzz_axis": "at 25° to its shortest bond (to Ni)", "isotope": "209Bi", "quadrupole_coupling_size_MHz": 114, "highest_NQR_line_MHz": 18.2}, "Bi4": {"Vzz_1e21_V_per_m2": -8.78, "asymmetry": 0.81, "Vzz_axis": "at 29° to its shortest bond (to Ni)", "isotope": "209Bi", "quadrupole_coupling_size_MHz": 89.6, "highest_NQR_line_MHz": 14.1}, "Bi5": {"Vzz_1e21_V_per_m2": 9.75, "asymmetry": 0.38, "Vzz_axis": "towards a neighbouring Pt", "isotope": "209Bi", "quadrupole_coupling_size_MHz": 99.4, "highest_NQR_line_MHz": 16.4}, "Bi6": {"Vzz_1e21_V_per_m2": -8.68, "asymmetry": 0.69, "Vzz_axis": "along b", "isotope": "209Bi", "quadrupole_coupling_size_MHz": 88.6, "highest_NQR_line_MHz": 14.2}, "Bi7": {"Vzz_1e21_V_per_m2": 2.81, "asymmetry": 0.25, "Vzz_axis": "towards a neighbouring Pt", "isotope": "209Bi", "quadrupole_coupling_size_MHz": 28.7, "highest_NQR_line_MHz": 4.76}, "Bi8": {"Vzz_1e21_V_per_m2": 9.3, "asymmetry": 0.04, "Vzz_axis": "towards a neighbouring Pt", "isotope": "209Bi", "quadrupole_coupling_size_MHz": 94.8, "highest_NQR_line_MHz": 15.8}}}, "ground_state": {"method": "r²SCAN", "program": "our DFT code", "energy_above_hull_meV_per_atom": 11, "magnetic_order": "none"}, "notes_on_the_results": {"notes": ["The gradients are for atoms at rest. Vzz is the tensor's principal value of largest size. A coupling is the size of eQVzz/h, for the isotope's tabulated quadrupole moment Q (Stone, IAEA, INDC(NDS)-0833, 2021, and for Bi arXiv:2503.19488). A site's number counts its element's sites in the structure's order.", "By Löwdin's projections in our DFT code, Bi3's p orbital along the axis of Vzz holds 1.27 electrons, and the two across it 1.23 each on average; Bi5's p orbital along the axis of Vzz holds 1.24 electrons, and the two across it 1.27 each on average; Bi8's p orbital along the axis of Vzz holds 1.24 electrons, and the two across it 1.28 each on average. These counts move charge from anions to cations, so they compare only between sites with like neighbours, and to about 0.03 electron. In our tests an imbalance of under 0.2 electron followed the gradient poorly.", "The gradient at Pt1, Pt2, Pt3 and Pt4 is what is left of large parts that cancel.", "The gradient at Ni1, Ni2, Ni3 and Ni4 is less sure than the known error says. In our repeats of gradients over 0.3 × 10²¹ V/m² that passed our other checks, our DFT code's and VASP's sizes differed by over a quarter at 17 of 48 sites of Ni, against 4% of the sites of most other elements.", "At Y1, Y2, Y3, Y4, Y5, Y6, Y7, Y8, Ni1, Ni2, Ni3, Ni4, Pt1, Pt2, Pt3 and Pt4, a coarser mesh of k-points may change the gradient by up to a quarter, or by 0.04 × 10²¹ V/m² where it is small.", "We haven't compared a gradient at Pt1, Pt2, Pt3 and Pt4 with measurement, so the known error doesn't cover it.", "Where the asymmetry is near 1, Vzz's sign and axis say little.", "The remaining notes are on the crystal's structure and ground state.", "The ground state's bands, in r²SCAN, touch or overlap only slightly, and that functional can close a real gap."]}, "run_times": {"this_property": ["Our DFT code, r²SCAN single point with electric field gradients (24 atoms, 336 k-points): 1.7 min on 16 vCPUs (Intel Xeon).", "Our DFT code, r²SCAN single point with electric field gradients on a coarser k-mesh as a check (24 atoms, 162 k-points): 87 s on 16 vCPUs (Intel Xeon).", "Our DFT code, r²SCAN single point (24 atoms, 162 k-points): 4.0 min on 16 vCPUs (Intel Xeon).", "Together these used 1.9 vCPU-hours."]}}